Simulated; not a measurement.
{"formula": "Ca3MgZn3", "space_group": "C2/m", "property": "Bader charges", "method": {"name": "r²SCAN, with Bader's analysis of the density", "program": "our DFT code", "known_error": "In our tests on over 100 crystals, our DFT code's and VASP's mean charges of an element differed by 0.01 e in the median, and by about 0.3 e at most, in perchlorates, where our DFT code's match a calculation with all the electrons."}, "notes": ["Sites are numbered by element in the order of the structure's list, and are given only where an element's atoms differ by 0.05 e or more.", "A Bader charge is not an oxidation state: in a salt it's usually smaller, and in an alloy it also counts how the atoms share the space.", "Our own script averages the atoms' charges, and gives any maximum of the density on a bond between two like atoms of a non-metal or metalloid to those atoms.", "Electrons between the atoms, as in an electride, count as an atom's unless the density has a maximum there."], "values": {"mean_charges_e": {"Ca": 1.31, "Mg": 1.07, "Zn": -1.67}, "charges_of_unlike_sites_e": {"Zn1": -1.93, "Zn2": -1.35, "Zn3": -1.73}, "mean_basin_volumes_Å3": {"Ca": 17.1, "Mg": 12.4, "Zn": 39.0}}, "structure": {"cell": {"a": 11.922, "b": 4.363, "c": 14.825, "beta": 110.48}, "sites": [["Ca", "4i", 0.0116, 0, 0.3722], ["Ca", "4i", 0.1105, 0, 0.9243], ["Ca", "4i", 0.2393, 0, 0.2263], ["Mg", "4i", 0.2604, 0, 0.5862], ["Zn", "4i", 0.3881, 0, 0.458], ["Zn", "4i", 0.406, 0, 0.924], ["Zn", "4i", 0.4606, 0, 0.7713]], "relaxed_in": "r²SCAN", "starting_structure": "a calculated one from the Alexandria database"}, "ground_state": {"method": "r²SCAN", "program": "our DFT code", "energy_above_hull_meV_per_atom": 23, "magnetic_order": "none"}, "run_times": {"this_property": ["Our DFT code, r²SCAN single point with Bader charges (14 atoms, 288 k-points): 27 s on 16 vCPUs (AMD EPYC)."]}}